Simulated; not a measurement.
{"formula": "YMgAlS4", "space_group": "Imma", "property": "lattice thermal conductivity", "of": {"temperature_K": 600}, "method": {"name": "the phonons' Boltzmann equation with three-phonon, four-phonon and isotope scattering, and wave-like tunnelling between branches, on forces from r²SCAN", "program": "The DFT code, phono3py 4.13 and FourPhonon 1.3, with our own scripts for the force constants", "known_error": "In our test of r²SCAN near 300 K on 7 crystals with such strongly damped phonons, it was typically a factor of 1.4 from the measured value, and mostly too low."}, "notes": ["The crystal is taken as perfectly ordered, and any mixing of its elements on one kind of site, as in a solid solution, would usually lower the conductivity, and greatly if their masses differ widely.", "The conductivity is a mean over directions, for the perfect lattice as it is at 0 K, whether or not that survives to this temperature.", "The force constants were fitted to the forces in 100 randomly displaced supercells, with Born charges found by perturbation theory with r²SCAN.", "The strongest bonds set the cubic forces' share, which says little of a loosely held atom.", "The carriers' medians are weighted by the heat that each mode carries, and that of the free path needn't be the product of the other two. These medians follow whichever modes still carry the heat, so more scattering can raise them.", "Branches are counted from the lowest at each wavevector.", "The phonons' mesh has 490 wavevectors, and a listed mode's share of the heat is that of all its equivalent wavevectors together. The modes nearest Γ also stand for the longer waves that the mesh misses, so their shares, and those of the lowest frequencies, depend on the mesh.", "Tunnelling between branches is in the conductivity, and is left out of the shares of the heat and of the medians.", "An element's sites are numbered in the order in which the structure lists them.", "Wavevectors q are in the reciprocal axes of the conventional cell.", "The remaining notes are on the crystal's structure and ground state.", "The gap in r²SCAN is typically 20 to 30% too narrow, by our tests."], "caution": "Some of these results are doubtful; see the notes after them.", "structure": {"cell": {"a": 7.511, "b": 7.547, "c": 10.607}, "sites": [["Y", "4a", 0, 0, 0], ["Mg", "4c", 0.25, 0.25, 0.25], ["Al", "4e", 0, 0.25, 0.6297], ["S", "8h", 0, 0.0063, 0.2549], ["S", "8i", 0.2427, 0.25, 0.4975]], "relaxed_in": "r²SCAN", "starting_structure": "a calculated one from the Alexandria database"}, "values": {"conductivity_W_per_m_K": 3.2, "conductivity_by_axis_W_per_m_K": {"a": 3.2, "b": 3.5, "c": 2.9}, "isotopically_pure_conductivity_W_per_m_K": 3.2, "conductivity_in_100_nm_grains_W_per_m_K": 2.2, "conductivity_by_axis_within_one_100_nm_grain_W_per_m_K": {"a": 2.1, "b": 2.5, "c": 2.0}, "frequency_below_which_heat_is_carried_in_100_nm_grains_cm-1": {"50%": 64, "90%": 185}, "percent_of_heat_by_the_lowest_three_branches_in_100_nm_grains": 67, "lattice_thermal_diffusivity_mm2_per_s": 1.7, "isochoric_heat_capacity_MJ_per_m3_K": 1.87, "heat_carriers": {"median_free_path_nm": 44, "median_speed_km_per_s": 3.3, "median_lifetime_ps": 13, "percent_of_heat_capacity_that_carries_half_the_heat": 0.41}, "frequency_below_which_heat_is_carried_cm-1": {"50%": 50, "90%": 146}, "percent_of_heat_by_frequency_cm-1": {"0 to 25": 13, "25 to 50": 36, "50 to 75": 25, "75 to 100": 10, "100 to 125": 4, "125 to 150": 3, "150 to 175": 2, "175 to 200": 2, "200 to 225": 1, "over 225": 4}, "percent_of_heat_by_branch": {"1": 20, "2": 37, "3": 22, "4": 2, "5": 5, "6": 2, "7 to 42": 13}, "modes_that_carry_the_most_heat": [{"branch": 2, "at": "q = (1/7, 1/7, 0)", "equivalent_wavevectors": 4, "frequency_cm-1": 34, "speed_km_per_s": 3.6, "lifetime_ps": 54, "percent_of_heat": 4.5}, {"branch": 3, "at": "q = (1/7, 0, 0)", "equivalent_wavevectors": 2, "frequency_cm-1": 42, "speed_km_per_s": 6.4, "lifetime_ps": 29, "percent_of_heat": 4.4}, {"branch": 2, "at": "q = (1/7, 1/7, 1/5)", "equivalent_wavevectors": 8, "frequency_cm-1": 41, "speed_km_per_s": 3.5, "lifetime_ps": 30, "percent_of_heat": 4.3}, {"branch": 2, "at": "q = (1/7, 0, 0)", "equivalent_wavevectors": 2, "frequency_cm-1": 24, "speed_km_per_s": 3.7, "lifetime_ps": 66, "percent_of_heat": 3.3}, {"branch": 3, "at": "q = (1/7, 0, 1/5)", "equivalent_wavevectors": 4, "frequency_cm-1": 59, "speed_km_per_s": 6.3, "lifetime_ps": 13, "percent_of_heat": 3.3}, {"branch": 2, "at": "q = (0, 0, 1/5)", "equivalent_wavevectors": 2, "frequency_cm-1": 24, "speed_km_per_s": 3.6, "lifetime_ps": 67, "percent_of_heat": 3.3}, {"branch": 3, "at": "q = (0, 1/7, 0)", "equivalent_wavevectors": 2, "frequency_cm-1": 42, "speed_km_per_s": 6.5, "lifetime_ps": 20, "percent_of_heat": 3.2}, {"branch": 3, "at": "q = (0, 1/7, 1/5)", "equivalent_wavevectors": 4, "frequency_cm-1": 58, "speed_km_per_s": 6.1, "lifetime_ps": 13, "percent_of_heat": 3.1}], "heat_capacity_weighted_anharmonic_linewidth_percent_of_frequency": 4.2, "cubic_forces_at_classical_thermal_displacements_percent_of_harmonic": 26, "four_phonon_percent_of_heat_carrying_phonons_scattering": 13, "tunnelling_percent_of_conductivity": 13}, "ground_state": {"method": "r²SCAN", "program": "dft", "energy_above_hull_meV_per_atom": 63, "magnetic_order": "none"}, "notes_on_the_results": {"notes": ["The conductivity would be 14% higher without four-phonon scattering, and unchanged in the relaxation-time approximation.", "Our own correction for the longest sound waves, which phono3py's mesh samples poorly, gives 16% of the conductivity.", "The grains' walls are taken to scatter every phonon. The conductivity in grains includes 0.43 W/(m K) of tunnelling, which was calculated again with the walls' scattering added to the modes' widths. The values by axis within one grain include tunnelling.", "Tunnelling isn't calculated again for the mean values without four-phonon scattering and with one isotope of each element, but is held at 0.43 W/(m K).", "By the fitted force constants, the lowest optical mode at Γ is 72 cm⁻¹, with 68% of its kinetic energy on Y and 24% on S (20% on S2); and the lowest mode of the waves that double the cell, at q = (1/2, 0, 1/2), is 61 cm⁻¹, with 69% of its kinetic energy on Y and 29% on S (23% on S2). A mode can be low because its atoms are heavy, so these shares needn't show which atom is held most loosely.", "At 600 K its phonons are strongly damped. Heat then also shifts their frequencies, which is left out, and can change the value by a third or more.", "A separate calculation of its harmonic spectrum, by frozen waves, found no imaginary mode at its own wavevectors."]}, "run_times": {"this_property": ["Drawing of randomly displaced supercells: 1 s on 4 vCPUs (AMD EPYC).", "r²SCAN single point, 104 runs: from 5 s (42 atoms, 9 k-points) to 23 s (70 atoms, 2×2×2 k-mesh) on 16 vCPUs, summing to 23 min.", "r²SCAN DFPT permittivity and Born charges with their ground state (14 atoms, 48 k-points, further k-points of its own for the field's response): 21 s on 16 vCPUs (AMD EPYC).", "phono3py and FourPhonon, phonon Boltzmann transport with three-phonon scattering and randomly sampled four-phonon processes, after a fit of force constants to given forces (14 atoms, 490 three-phonon q-points): 3.7 min on 16 vCPUs (Intel Xeon).", "Together these used 7.2 vCPU-hours."]}}